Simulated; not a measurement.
{"property": "cleavage", "host": "CuBe", "host_structure": "B2", "plane": "(2 1 1)", "series": ["The cleavage of B2 CuBe", "The cleavage of B2 crystals on (2 1 1)"], "definition": "The work of separation is the energy to part the crystal at a cut, per unit area, and so is the sum of the two new faces' energies. The rigid one moves the two sides apart with no atom relaxed, and the traction is its slope with the opening. The cut is the one with the lowest relaxed work that was found in the plane's own cell, and the lowest work also counts any wider cell that was searched. Griffith's toughness is the stress intensity at which a sharp mode-I crack on this plane releases the lowest work, by anisotropic elasticity in plane strain. It is given as a range over the directions of the crack's front. It leaves out lattice trapping and plastic flow, so a ductile metal's real toughness is far higher. The z axis is the plane's normal, so a slab's upper face is (2 1 1).", "method": "r²SCAN in VASP 6.6.1 (a patched build), on 30 atoms that are 16.4 Å thick, in a cell of 3.78 × 4.63 Å, with about 12.5 Å of vacuum once they're apart. The learned potential PET-MAD ranked 2 cuts of the plane's own cell, and searched the lowest for other forms, in 90 relaxations from shakes and bursts of heat. It searched 3 doubled cells likewise, for reconstructions and stepped cuts, in 972 more. r²SCAN then relaxed the starts that are listed, and every value and structure here is DFT's. No atom was added or removed, and a reconstruction of a longer period would be missed. Proposed forms in which a layer peels off were left out, since in a metastable crystal they begin another phase. So were clean faces on which the search's heat or hard shakes had put an atom on another element's site, or sunk one metal below another, which takes diffusion. The slab's middle, with 6 of its atoms, was held as in the crystal. The rest was relaxed on 48 k-points, and the energy is on 128 k-points, with Methfessel–Paxton smearing of 0.2 eV and, where its faces differ, a dipole correction. A relaxation had that only if the slab has a gap and its two vacuum levels differ by over 1 eV. The closed cell has the same points in the plane, and its cut was opened by lengthening its third vector, with fewer points along that as it opens, which can move the curve's tail by up to 3% of the work. All values are from plane waves to 600 eV and the PAW datasets Cu_GW and Be. Stresses were corrected for the basis's Pulay stress. The clean cells were run without spin. PBEsol, RPBE and r²SCAN+rVV10 repeated the key energies, and the traction at r²SCAN's peak, as single points on its structures, strained to their own lattices, but for r²SCAN+rVV10, which is on r²SCAN's. The other functionals had the starting moments of r²SCAN's magnetic states, and tried no others. Bader's charges are from critic2. Neighbours are listed out to 2.82 Å, or to 1.22 times the nearest one's distance if that is more, and gaps are those on the k-mesh. There is no spin–orbit coupling, zero-point motion or temperature.", "known_errors": "The main method missed its check against published measurements, most of them taken from abstracts or at second hand: Griffith's toughness was off by 64% (1.3 MPa√m) at the median of 12 measured planes of metallic crystals, and too low in 9, as plastic flow adds to the real one, and the order was right in 60% of the pairs whose measurements differ by over 30%. The plane of lowest toughness was one that is seen to cleave most readily in 36 of 47 crystals. In a sample of planes, a finer k-mesh or a thicker slab moved the work by under 1%, but by 3% where a face reconstructs deeply. Single points in a second code, our DFT code, on the same structures gave most works within 2%, and all within about 4%. With dispersion a slab still attracts its images: twice the vacuum raised such functionals' works by up to 0.013 J/m², which is 3% of a layered crystal's. A harder search of the wider cells was then added wherever a wider form competes, except in metallic elements, but such a plane may have a still lower one. The traction is that of the cut of the lowest rigid work, and on the learned potential another cut's peak is over 10% lower in 4% of planes.", "rigid_work_of_separation_J_per_m2": {"r2SCAN": 4.73, "PBEsol": 4.88, "RPBE": 3.9, "r2SCAN+rVV10": 5.22}, "relaxed_work_of_separation_J_per_m2": {"r2SCAN": 4.33, "PBEsol": 4.5, "RPBE": 3.54, "r2SCAN+rVV10": 4.82}, "agreement_on_the_lowest_work": "The methods span 1.28 J/m², or 30% of their mean size.", "peak_traction_GPa": {"r2SCAN": 29.1, "PBEsol": 28.9, "RPBE": 24.4, "r2SCAN+rVV10": 30.0}, "agreement_on_the_traction": "The methods span 5.6 GPa, or 20% of their mean size.", "opening_at_the_peak_r2SCAN_ang": 0.6, "Griffith_toughness_r2SCAN_MPa_sqrt_m": [0.98, 1.04], "stiffness_along_the_normal_r2SCAN_GPa": 309, "cut": {"bonds_broken_in_the_cell": "8 Cu–Be of 2.31 Å, 4 Cu–Cu of 2.67 Å, 4 Be–Be of 2.67 Å", "outermost_atoms": "1 Cu + 1 Be on both faces", "gap_between_its_atomic_planes_ang": 1.09, "bonds_broken_per_nm2": 91.5, "rigid_work_per_broken_bond_r2SCAN_eV": 0.32}, "perfect_crystal_r2SCAN": {"space_group": "Pm-3m (221)", "conventional_cell_to_which_the_indices_refer": {"a_ang": 2.672}, "atoms": [{"element": "Cu", "neighbours_ang": "8 Be at 2.314, 6 Cu at 2.672", "bader_charge_e": -1.41}, {"element": "Be", "neighbours_ang": "8 Cu at 2.314, 6 Be at 2.672", "bader_charge_e": 1.41}]}, "rigid_opening_r2SCAN": {"columns": ["opening_ang", "energy_J_per_m2", "traction_GPa"], "rows": ["0 | 0.0 | 0.24", "0.15 | 0.128 | 15.3", "0.3 | 0.428 | 23.5", "0.45 | 0.819 | 27.8", "0.6 | 1.248 | 29.1", "0.8 | 1.822 | 28.0", "1.05 | 2.463 | 24.7", "1.4 | 3.22 | 18.4", "1.9 | 3.942 | 10.5", "2.6 | 4.427 | 4.03", "3.6 | 4.657 | 1.06", "apart | 4.731 | –"]}, "starts_on_the_coarser_mesh_r2SCAN": [{"start": "the rigid cut", "work_J_per_m2": 4.33, "ended": "as the one given"}, {"start": "the rigid cut", "cut": {"bonds_broken_in_the_cell": "10 Cu–Be of 2.31 Å, 4 Cu–Cu of 2.67 Å, 4 Be–Be of 2.67 Å", "outermost_atoms": "1 Be on the upper face and 1 Cu on the lower", "shape": "it shares one atomic plane's atoms between the sides"}, "work_J_per_m2": 4.95}, {"start": "a shake of the best", "work_J_per_m2": 4.33}, {"start": "the potential's lowest", "cells": 2, "cut": "another, which is stepped", "work_J_per_m2": 4.48}], "relaxed_slab_r2SCAN": {"work_function_eV": 4.49, "outermost_atoms_of_either_face": [{"element": "Cu", "depth_ang": 0.0, "moved_outwards_ang": -0.16, "moved_sideways_ang": 0.07, "neighbours_ang": "1 Be at 2.217, 2 Be at 2.258, 1 Be at 2.300, 1 Be at 2.328, 2 Cu at 2.500, 1 Cu at 2.581", "bader_charge_e": -1.32}, {"element": "Be", "depth_ang": 0.03, "moved_outwards_ang": -0.19, "moved_sideways_ang": 0.06, "neighbours_ang": "1 Cu at 2.182, 2 Cu at 2.248, 1 Cu at 2.300, 1 Cu at 2.328, 2 Be at 2.463, 1 Be at 2.540", "bader_charge_e": 1.28}, {"element": "Be", "depth_ang": 0.8, "moved_outwards_ang": 0.13, "moved_sideways_ang": 0.1, "neighbours_ang": "2 Cu at 2.258, 1 Cu at 2.282, 3 Cu at 2.352, 1 Cu at 2.423, 2 Be at 2.463, 1 Be at 2.697", "bader_charge_e": 1.38}, {"element": "Cu", "depth_ang": 0.85, "moved_outwards_ang": 0.08, "moved_sideways_ang": 0.07, "neighbours_ang": "2 Be at 2.248, 1 Be at 2.282, 2 Be at 2.331, 2 Be at 2.351, 2 Cu at 2.500, 1 Cu at 2.663, 2 Cu at 2.806", "bader_charge_e": -1.39}, {"element": "Cu", "depth_ang": 2.07, "moved_outwards_ang": -0.05, "moved_sideways_ang": 0.07, "neighbours_ang": "1 Be at 2.182, 1 Be at 2.278, 1 Be at 2.293, 2 Be at 2.303, 1 Be at 2.335, 2 Be at 2.355, 3 Cu at 2.585, 1 Cu at 2.661, 2 Cu at 2.806", "bader_charge_e": -1.44}], "structure": {"cell_ang": [[3.779, 0.0, 0.0], [0.0, 4.628, 0.0], [0.0, 0.0, 27.8]], "atoms_ang": ["Cu 1.889 -1.617 6.414", "Be -1.889 0.711 6.444", "Cu 3.779 -3.017 7.265", "Be 0.000 -0.671 7.210", "Cu 5.668 -4.699 8.481", "Be 1.889 -2.406 8.486", "Cu 7.557 -6.160 9.475", "Be 3.779 -3.832 9.474", "Cu 9.446 -7.755 10.629", "Be 5.668 -5.451 10.631", "Cu 11.336 -9.261 11.680", "Be 7.557 -6.941 11.678", "Cu 13.225 -10.798 12.795", "Be 9.446 -8.484 12.795", "Cu 15.114 -12.341 13.885", "Be 11.336 -10.027 13.885", "Cu 17.003 -13.883 14.976", "Be 13.225 -11.569 14.976", "Cu 18.893 -15.420 16.090", "Be 15.114 -13.112 16.093", "Cu 20.782 -16.926 17.142", "Be 17.003 -14.603 17.139", "Cu 22.671 -18.521 18.295", "Be 18.893 -16.222 18.297", "Cu 24.560 -19.983 19.289", "Be 20.782 -17.648 19.285", "Cu 26.450 -21.664 20.506", "Be 22.671 -19.383 20.560", "Cu 28.339 -23.064 21.356", "Be 24.560 -20.764 21.327"]}}, "run_times": ["r²SCAN relaxation of the crystal, in VASP (2 atoms): 91 s on 16 vCPUs (AMD EPYC).", "a search of cuts and their faces on the learned potential PET-MAD, 2 runs (30 atoms): 202 to 296 s each on 16 vCPUs (Intel Xeon).", "r²SCAN relaxation of a slab, in VASP, 4 runs (30 to 60 atoms): 846 to 3,290 s each on 32 vCPUs (AMD EPYC).", "r²SCAN relaxation of a slab, from a shake, in VASP (30 atoms): 1,020 s on 32 vCPUs (AMD EPYC).", "r²SCAN single point of a slab, in VASP, 4 runs (30 atoms): 263 to 584 s each on 32 vCPUs (AMD EPYC, Intel Xeon).", "r²SCAN single point of the closed cell, in VASP (30 atoms): 843 s on 32 vCPUs (Intel Xeon).", "r²SCAN single point of a partly opened cut, in VASP, 10 runs (30 atoms): 368 to 1,209 s each on 32 vCPUs (AMD EPYC, Intel Xeon).", "PBEsol relaxation of the crystal, in VASP (2 atoms): 21 s on 16 vCPUs (AMD EPYC).", "PBEsol single point of the closed cell, in VASP (30 atoms): 330 s on 32 vCPUs (Intel Xeon).", "PBEsol single point of a slab, in VASP, 2 runs (30 atoms): 440 to 517 s each on 32 vCPUs (AMD EPYC).", "PBEsol single point of a partly opened cut, in VASP (30 atoms): 703 s on 32 vCPUs (Intel Xeon).", "RPBE relaxation of the crystal, in VASP (2 atoms): 22 s on 16 vCPUs (AMD EPYC).", "RPBE single point of the closed cell, in VASP (30 atoms): 432 s on 32 vCPUs (AMD EPYC).", "RPBE single point of a slab, in VASP, 2 runs (30 atoms): 359 to 418 s each on 32 vCPUs (AMD EPYC, Intel Xeon).", "RPBE single point of a partly opened cut, in VASP (30 atoms): 588 s on 32 vCPUs (AMD EPYC).", "r²SCAN+rVV10 single point of the closed cell, in VASP (30 atoms): 519 s on 32 vCPUs (Intel Xeon).", "r²SCAN+rVV10 single point of a slab, in VASP, 2 runs (30 atoms): 507 to 581 s each on 32 vCPUs (AMD EPYC).", "r²SCAN+rVV10 single point of a partly opened cut, in VASP (30 atoms): 1,137 s on 32 vCPUs (Intel Xeon).", "a search of faces in a wider cell on the learned potential PET-MAD, 6 runs (60 atoms): 508 to 1,825 s each on 16 vCPUs (AMD EPYC).", "r²SCAN phonons and stiffness of the unstrained crystal, in VASP (32 atoms): 627 s on 32 vCPUs (AMD EPYC)."]}